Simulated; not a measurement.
{"step": "cyclo[CH(O)CHCHCHCHCH]* + O* → cyclo[CCHCH(O)CHCHCH]* + OH*", "face": "Rh(211)", "about": "Part of a network of reactions for the thermal atomic layer deposition of Rh on itself. The slab was cut from the crystal at rev-vdW-DF2's lattice (a = 3.811 Å), and is 8.4 Å thick, with its lowest 50% of atoms held. It has (111) terraces three atoms wide, between (100) steps. In rev-vdW-DF2's tests of this slab with Cl, CO and an adatom, a finer k-mesh than the energies' moved an energy of adsorption by up to 0.02 eV (1.3%), a wider cell (where the site was the same) by 0.006 eV (0.4%), and more held layers by 0.03 eV (1.7%), where the percentages are of those energies' mean size. The clean slab has no moment in rev-vdW-DF2, but r²SCAN+rVV10 has a magnetic state that is 2 meV an atom lower, which isn't used.", "method": "Plane-wave PAW DFT in our DFT code. rev-vdW-DF2 made the structures and vibrations, from starts that learned potentials proposed, and r²SCAN+rVV10, optB88-vdW and RPBE are single points on those structures. optB88-vdW is close kin to rev-vdW-DF2, so their agreement shows little, and RPBE has no dispersion, so it binds large fragments too weakly. A star marks what is adsorbed. Each fragment is alone in its cell on a clean face, where a film that grows is crowded and rough. Energies are electronic, with no zero-point energy unless they say so. The slab is Rh72, with its lowest 36 atoms held, in a cell of 1.07 nm² by 25 Å, with a dipole correction. Its k-mesh is 2×2 shifted for structures and 3×3 for energies, which are extrapolated from a Gaussian smearing of 0.2 eV. Each energy had a search for lower electronic states. rev-vdW-DF2's also tested for a magnet, and the other methods have spin only where it found one. Wavenumbers are with the slab held still, so by the reduced mass the stretch of a bond to one of its atoms is too low, by up to about half where that atom is much the lighter. Reactants and products are each at their lowest found, and apart, from runs that aren't among those timed here. Atoms count as bonded within 1.22 times the sum of their covalent radii plus 0.1 Å, and hollows of different stacking aren't told apart.", "search": "The learned potential PET-MAD began 18 scans and 40 guesses with the bonds half made, and refined the lowest, which it also tried at 24 other places. Another learned potential climbed from 32 copies of the lowest tops. DFT tried 2 of the lowest paths, and a lower one may exist. Moves between sites and conformers are taken to be faster than the step. One calculator jumped between all these structures, which is the likely cause of any warning on its trajectory's energy.", "known_errors": ["Against 15 barriers of small molecules on Ru, Rh, Ir and NiAl, derived from measurements (three are those of functionals that match molecular beams, one of them RPBE), the mean absolute error was 0.41 eV (46% of the mean size) in rev-vdW-DF2, 0.50 (55%) in r²SCAN+rVV10, 0.35 (39%) in optB88-vdW and 0.16 (18%) in RPBE. On average rev-vdW-DF2 put the 7 from the gas 0.56 eV (77%) too low, the 5 splittings on the surface 0.29 eV (31%) too low and the 3 recombinations 0.28 eV (22%) too high. In rev-vdW-DF2, 29 differences between them of over 0.2 eV (0.87 on average) were 58% off, and 86% had the right sign. So rev-vdW-DF2 missed our pass mark (0.2 eV and 25%, with differences under 50% off and 85% right in sign). RPBE met it. Trends between faces are barely tested. No measured case had a halogen, a precursor or a large ligand, or was on Mo or a silicide.", "A random 162 steps were searched again on PET-MAD alone, about three times as hard and from another seed. In rev-vdW-DF2 its top was over 0.1 eV lower (about 14% of a typical barrier) in 24, and that much higher in 11. Only 10 of the lower ones were converged saddles that lead to the products, and those were at most 0.5 eV lower.", "As a test of the program alone, VASP made r²SCAN+rVV10 single points on the same structures for 1099 steps of smaller fragments without spin. Its barriers differed from our DFT code's by a mean 0.004 eV (0.6% of their mean size), and by at most 0.03."], "outcome": "The top is a saddle that was converged on DFT's forces, with a negative curvature along its mode. DFT relaxations from its two sides gave the structures before and after it. Those could stop at 0.05 eV/Å, so either may be a shelf and no true minimum.", "top_above_the_reactants_eV": {"rev-vdW-DF2": 1.03, "r²SCAN+rVV10": 1.0, "optB88-vdW": 1.11, "RPBE": 1.28, "range": "0.28 eV, 25% of their mean size (0.11 eV without RPBE)"}, "reaction_energy_eV": {"rev-vdW-DF2": 0.22, "r²SCAN+rVV10": 0.04, "optB88-vdW": 0.34, "RPBE": 0.5, "range": "0.46 eV, 167% of their mean size (0.30 eV without RPBE)", "signs": "agree"}, "rates": {"about": "By transition-state theory, at kT/h over the highest in free energy of the top and the two sides, with no tunnelling, diffusion or count of equivalent paths. Where two fragments meet, a constant is per site, and is to be multiplied by both coverages. The adsorbate's atoms vibrate harmonically on a rigid slab, with imaginary modes and those under 50 cm⁻¹ raised to that, which understates the entropy of what is loosely bound.", "°C": [200, 300, 400], "forward": {"rev-vdW-DF2_zero_point_change_to_the_top_eV": -0.17, "rev-vdW-DF2_prefactor_over_the_top_at_300_°C_per_s": "5.3e+12", "log10_rate_constant_per_s": {"rev-vdW-DF2": [3.5, 5.2, 6.3], "r²SCAN+rVV10": [3.8, 5.4, 6.5], "optB88-vdW": [2.6, 4.4, 5.7], "RPBE": [0.8, 2.9, 4.4], "range": [3.0, 2.5, 2.1], "range_without_RPBE": [1.2, 1.0, 0.8]}}, "backward": {"rev-vdW-DF2_zero_point_change_to_the_top_eV": -0.09, "rev-vdW-DF2_prefactor_over_the_top_at_300_°C_per_s": "3.5e+12", "log10_rate_constant_per_s": {"rev-vdW-DF2": [4.8, 6.2, 7.1], "r²SCAN+rVV10": [3.2, 4.9, 6.0], "optB88-vdW": [5.2, 6.5, 7.4], "RPBE": [5.1, 6.4, 7.3], "range": [2.0, 1.6, 1.4], "range_without_RPBE": [2.0, 1.6, 1.4]}}}, "in_rev-vdW-DF2": {"apart": {"cyclo[CH(O)CHCHCHCHCH]*": "O to 1 Rh; C to 1 Rh (×5)", "O*": "O to 2 Rh", "OH*": "O to 2 Rh", "cyclo[CCHCH(O)CHCHCH]*": "O to 1 Rh; C to 1 Rh (×4); H to 1 Rh; C to 2 Rh"}, "along_the_path": {"before": {"eV_against_the_top_on_the_structures_mesh": -1.12, "parting_C10–H11_Å": 1.09, "forming_H11–O14_Å": 2.39, "bonded": "O to 1 Rh; C to 1 Rh (×5); O to 2 Rh"}, "top": {"eV_against_the_top_on_the_structures_mesh": 0.0, "parting_C10–H11_Å": 1.42, "forming_H11–O14_Å": 1.21, "bonded": "O to 1 Rh; C to 1 Rh (×4); C to 2 Rh; O to 2 Rh"}, "after": {"eV_against_the_top_on_the_structures_mesh": -0.53, "parting_C10–H11_Å": 2.57, "forming_H11–O14_Å": 0.98, "bonded": "O to 1 Rh; C to 1 Rh (×4); C to 2 Rh; O to 2 Rh"}}, "at_the_top": {"bonds_to_the_slab_Å": {"O1–Rh(s)": [1.96], "C4–Rh(s)": [2.14], "C6–Rh(s)": [2.48], "C8–Rh(s)": [2.13], "C10–Rh(s)": [2.2, 2.39], "C12–Rh(s)": [2.11], "O14–Rh(s)": [1.98, 2.0]}, "own_bonds_Å": {"O1–C2": 1.42, "C2–C4": 1.52, "C4–C6": 1.42, "C6–C8": 1.45, "C8–C10": 1.47, "C2–C12": 1.53, "C10–C12": 1.44, "H11–O14": 1.21}, "bader_charge_e": -1.19, "bader_charges_e": {"O1": -0.91, "C2": 0.54, "C4": -0.09, "C6": -0.08, "C8": -0.07, "C10": -0.29, "C12": -0.09, "O14": -0.87}, "work_function_eV": {"clean": 5.15, "with_it": 4.86}, "d_band_centre_of_the_bonded_atoms_when_clean_eV": -1.71, "largest_move_of_a_slab_atom_Å": 0.15, "wavenumbers_cm-1": "1361i 85 118 164 262 275 336 357 367 425 451 466 489 510 554 600 649 755 801 810 842 876 908 932 941 987 1049 1084 1109 1181 1227 1245 1269 1301 1319 1338 1390 2815 2991 3006 3021 3027", "structure_Å": "O1 0.00 0.00 1.91; C2 0.27 -1.35 2.22; H3 -0.02 -1.49 3.29; C4 1.74 -1.66 2.06; H5 2.40 -1.05 2.69; C6 2.14 -3.01 1.81; H7 3.10 -3.37 2.19; C8 1.23 -3.99 1.26; H9 1.39 -5.04 1.53; C10 -0.14 -3.57 0.91; H11 -1.30 -4.37 1.11; C12 -0.59 -2.27 1.36; H13 -1.67 -2.11 1.48; O14 -2.30 -5.01 1.31; Rh(s) 0.31 0.52 0.05; Rh(s) 2.46 -1.25 0.09; Rh(s) 2.12 -3.81 -0.66; Rh(s) -0.37 -4.62 -1.22; Rh(s) -0.04 -2.03 -0.66; Rh(s) -3.82 -4.61 0.08; Rh(s) -1.77 -6.45 0.06"}}, "notes_on_the_results": {"doubts": ["The minimum just before the top, with the reactants side by side, lies 0.11 eV below them apart, so the barrier from there is that much higher."]}, "run_times": ["a search for a fragment's poses with the learned potential PET-MAD (85 atoms): 1,005 s on 16 vCPUs (Intel Xeon).", "a search for a step's saddles with the learned potential PET-MAD (86 atoms): 1,390 s on 16 vCPUs (Intel Xeon).", "rev-vdW-DF2 search for a saddle and its ends in our DFT code, with the learned potential PET-MAD choosing the steps (86 atoms): 916 s on 16 vCPUs (AMD EPYC).", "rev-vdW-DF2 relaxation of a slab in our DFT code (72 atoms): 34 s on 16 vCPUs (AMD EPYC).", "rev-vdW-DF2 single point on a slab in our DFT code, with a search for lower electronic states, 3 runs (72 to 86 atoms): 25 to 1,060 s each on 16 vCPUs (AMD EPYC, Intel Xeon).", "r²SCAN+rVV10 single point on a slab in our DFT code, with a search for lower electronic states, 2 runs (72 to 86 atoms): 122 to 739 s each on 16 vCPUs (AMD EPYC, Intel Xeon).", "optB88-vdW single point on a slab in our DFT code, with a search for lower electronic states, 2 runs (72 to 86 atoms): 38 to 66 s each on 16 vCPUs (AMD EPYC).", "RPBE single point on a slab in our DFT code, with a search for lower electronic states, 2 runs (72 to 86 atoms): 29 to 94 s each on 16 vCPUs (AMD EPYC, Intel Xeon).", "searches for saddles and their ends with a learned potential, and not DFT (86 atoms): 19 s on one shared H100.", "rev-vdW-DF2 force constants of an adsorbate by finite differences in our DFT code, 3 runs (86 atoms): 417 to 1,233 s each on 16 vCPUs (AMD EPYC, Intel Xeon)."]}